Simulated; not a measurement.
{"title": "On bare CuO(111), WF₆ converts the oxide: one Cu atom leaves with F ligands, and the rest of the reagent stays", "sort": "conversion", "process": "A model of a step in thermal atomic layer etching. Materials and reagents are varied systematically, so this pair needn't be a known or workable etch.", "surface": "bare CuO(111). The reacting atom is one of the top Cu atoms, chosen for its low coordination. It starts with 3 O as neighbours.", "notation": "Each energy is that of its equation's right side less the left, so it's negative where energy is released. What isn't in square brackets is a gas.", "series": [{"series": "On oxides, WF₆ converts the oxide: a metal atom leaves with F ligands, and the rest of the reagent stays", "what_changes": "the surface", "here": "bare CuO(111)"}, {"series": "On bare CuO(111), a reagent converts the oxide: one Cu atom leaves with F ligands, and the rest of the reagent stays", "what_changes": "the reagent", "here": "WF₆"}], "method": {"slab": "The slab was cut from the crystal, at r²SCAN+rVV10's lattice, as a stoichiometric and nonpolar one whose ending the learned potential PET-MAD chose. Both its sides were relaxed in r²SCAN+rVV10 before its lowest atoms were held. Its ions start in high spin, in an antiferromagnetic order. The searches for lower electronic states keep that order, and no Hubbard U is used. For this record DFT relaxed all but the 32 held atoms of the slab's 128 (Cu₆₄O₆₄), in a periodic cell of 11.49 by 12.90 Å at 111° (1.39 nm²) that is 27.5 Å high.", "dft": "Plane-wave PAW DFT in our DFT code, with a cutoff of 570 eV (around which the plane waves fade out), a 2×2 mesh of k-points shifted from Γ by 0.5 and 0.5 of a step, Gaussian smearing of 0.02 eV and a dipole correction. Each gas is one molecule in a box, at the same cutoff. Structures were converged on r²SCAN+rVV10's own forces, to 0.03 eV/Å unless a doubt says otherwise, by our optimiser, in which a learned potential only chooses the next point. Each energy is then a single point with a search for lower electronic states, magnetic ones included. The values in HSE06-D3(BJ), rev-vdW-DF2 and RPBE are such single points on r²SCAN+rVV10's structures, and not those methods' own minima or saddles. RPBE has no dispersion term, so can put a state that dispersion binds, as it does a large adsorbed molecule, far too high.", "search": "Each changed surface was searched with the potential PET-MAD-S 1.6, learned from r²SCAN without spin, with D3(BJ) added, in 672 relaxations from random starts, short hot dynamics, ligands placed anew and hops of anions. The lowest forms were then annealed and ranked again by a second learned potential, for further starts. Only forms in which every ligand is whole and bonded to some metal atom or the new centre, and no other metal atom has moved by over 1.6 Å, were counted. Those counts include a deeper search, from new starts and with more moves of anions, for the surface with 1 W in place of its Cu atom, and 4 F adsorbed. Molecules' shapes and spins were searched with the learned potential OrbMol-v2. DFT relaxed the lowest one or few of each, and its own lowest is given. A lower form may exist."}, "known_errors": ["This sort of step hasn't been checked against measurements on surfaces.", "A search with twice the effort and another seed led DFT to a form of one of the changed surfaces over 0.1 eV lower in 11 of 46 repeated cases (by up to 1.33 eV). Those repeats were made without any deeper search. On halides, slabs with 1.5 to 2.1 times the atoms changed 12 cases' energies by 0.076 eV on average (2.1% of their mean size), and by at most 0.22. VASP, on the same structures and where it found the same total moments, changed 26 cases' energies by 0.035 eV on average (1.3% of their mean size), and by at most 0.18. A finer k-mesh changed 24 cases' energies by 0.007 eV on average (0.2% of their mean size), and by at most 0.08.", "With two or more ligands on the atom, one search alone can miss a far lower form. ", "Molecules and crystals passed our check of the changes between like cases, against measured or tabulated enthalpies, which include the vibrations that these energies lack. r²SCAN+rVV10's mean errors, with their shares of the enthalpies' mean size, were 0.17 eV (5%) for 19 sublimations of halides, 0.10 eV (9%) for 13 gaseous dimers and adducts, 0.31 eV (33%) for 9 gas reactions that each exchange two to four F for Cl (half of it from InF₃ alone) and 0.33 eV (35%) for 4 reactions that form gaseous acetylacetonates. In the first two groups its values mostly lie above the enthalpies. On r²SCAN+rVV10's structures the four shares were 4, 8, 50 and 52% in HSE06-D3(BJ); 11, 10, 39 and 46% in rev-vdW-DF2; 43, 42, 41 and 53% in RPBE; 4, 5, 35 and 24% in ωB97M-V.", "Energies are electronic ones, extrapolated to no smearing, with no zero-point, thermal or entropy terms and no spin–orbit coupling. They hold for this slab and coverage, and the slab's size wasn't varied for this case.", "These are differences between minima. No barrier was calculated, nor any decomposition of the ligands, and each gas is the one written molecule, though some would condense or form larger ones.", "A conversion counts from the free reagent and the bare surface, so it includes the binding of all that stays. The merely adsorbed reagent may lie far lower, so a negative value doesn't show that the oxide is etched."], "doubts": ["r²SCAN+rVV10 makes CuO's cell 10% shorter along a and 14% longer along b than measured (Crystallography Open Database, 7212242), and the slab has that lattice."], "values": [{"quantity": "energy of the conversion", "definition": "[the starting surface] + WF₆ → [the surface with 1 W in place of its Cu atom, and 4 F adsorbed] + CuF₂", "eV": {"r²SCAN+rVV10": 0.57, "HSE06-D3(BJ)": -0.44, "rev-vdW-DF2": 1.43, "RPBE": 0.97}, "agreement": "The 3 methods with dispersion disagree on the sign, and span 1.87 eV, at least twice the size of r²SCAN+rVV10's value. RPBE, without dispersion, has the same sign as r²SCAN+rVV10."}], "notes": ["In the converted surface, 2 of the surface's own O have changed site. That state's energy includes this, on which the methods can differ much.", "In RPBE and rev-vdW-DF2 a slab has next to no gap where r²SCAN+rVV10 gives it one, so those values are less sure.", "rev-vdW-DF2's values are less sure, since the program warned of the starting surface, the surface with 1 W in place of its Cu atom, and 4 F adsorbed and CuF₂ (changed order, unconfirmed state, lower energy magnetic state, fractionally occupied shell).", "In rev-vdW-DF2 the atoms' moments differ much from r²SCAN+rVV10's in the starting surface and the surface with 1 W in place of its Cu atom, and 4 F adsorbed.", "RPBE's values are less sure, since the program warned of the starting surface, the surface with 1 W in place of its Cu atom, and 4 F adsorbed and CuF₂ (changed order, lower energy magnetic state, unconfirmed state, changed orbitals).", "In RPBE the atoms' moments differ much from r²SCAN+rVV10's in the starting surface and the surface with 1 W in place of its Cu atom, and 4 F adsorbed."], "states": {"about": "All of these are r²SCAN+rVV10's, unless a key names another method. An atom's number is its place in the cell, and a bonded neighbour is any atom within about 1.3 times the sum of the covalent radii. Atoms' moments are Hirshfeld's. A slab's gap and edges are those of the whole thin slab at its k-points, surface states and underside included, so they aren't the material's own. Those points omit Γ, so they can overstate even the slab's gap, and serve only to compare states. Where a molecule has no bound empty level, its LUMO is a state of its box. The dipole is the whole cell's, and is positive where its positive end is on top. Numbers differ from state to state. Positions are those of the reacting atom, its ligands and their bonded neighbours, or of the atoms around a vacancy, with the vacuum along +z.", "each": [{"state": "the starting surface", "formula": "Cu₆₄O₆₄", "bonded_neighbours_Å": {"Cu60": "O120 1.81, O112 1.90, O100 1.93"}, "bonds_that_tie_it_to_the_surface_Å": {"Cu60": [1.81, 1.9, 1.93]}, "bader_charges_e": {"Cu60": 0.99}, "moments_muB": {"cell": 0.0, "Cu60": 0.51, "sizes on the other Cu": "0.51 to 0.57"}, "gap_eV": {"r²SCAN+rVV10": 0.4, "HSE06-D3(BJ)": 2.13}, "band_edges_from_the_vacuum_eV": {"r²SCAN+rVV10": {"highest_filled": -5.41, "lowest_empty": -5.01}, "HSE06-D3(BJ)": {"highest_filled": -6.24, "lowest_empty": -4.11}}, "dipole_e_Å": 0.0, "positions_Å": "Cu60 -0.82 9.62 13.59; O100 -0.86 9.41 11.67; O112 -0.52 11.47 13.26; O120 -1.07 7.91 14.11"}, {"state": "WF₆", "formula": "WF₆", "bonded_neighbours_Å": {"W1": "F2 1.84, F3 1.84, F7 1.84, F5 1.84, F4 1.84, F6 1.84"}, "bader_charges_e": {"W1": 3.51, "F7": -0.58}}, {"state": "the surface with 1 W in place of its Cu atom, and 4 F adsorbed", "formula": "Cu₆₃WO₆₄F₄", "other_starts_relaxed_by_dft_lie_higher_by_eV": [0.43, 0.43, 0.99], "bonded_neighbours_Å": {"W128": "O111 1.76, O118 1.76, O119 1.91, F131 1.87, F129 1.90"}, "bonds_that_tie_it_to_the_surface_Å": {"W128": [1.76, 1.76, 1.91]}, "ligands'_bonds_to_metal_atoms_Å": ["F: F129–W128 1.90", "F: F130–Cu47 1.99, F130–Cu61 2.01, F130–Cu62 1.97", "F: F131–W128 1.87", "F: F132–Cu46 1.98, F132–Cu57 2.00, F132–Cu63 2.02"], "bader_charges_e": {"W128": 3.13, "F129": -0.67, "F130": -0.73, "F131": -0.64, "F132": -0.73, "sum over the ligands": -2.77}, "moments_muB": {"cell": -1.0, "W128": -0.02, "sizes on the other Cu": "0.50 to 0.61"}, "gap_eV": {"r²SCAN+rVV10": 0.35, "HSE06-D3(BJ)": 1.99}, "band_edges_from_the_vacuum_eV": {"r²SCAN+rVV10": {"highest_filled": -6.13, "lowest_empty": -5.79}, "HSE06-D3(BJ)": {"highest_filled": -6.98, "lowest_empty": -4.99}}, "dipole_e_Å": -0.55, "positions_Å": "Cu46 -0.58 11.19 11.23; Cu47 0.33 6.54 13.76; Cu57 -2.03 12.85 13.73; Cu61 1.68 9.78 13.62; Cu62 3.32 6.65 13.68; Cu63 0.94 12.89 13.76; O111 -2.35 9.87 15.22; O118 0.55 9.94 15.14; O119 -1.00 7.78 14.30; W128 -0.86 9.06 15.71; F129 -0.61 7.49 16.75; F130 1.80 7.83 14.12; F131 -0.91 9.82 17.42; F132 -0.53 11.65 13.15"}, {"state": "CuF₂", "formula": "CuF₂", "bonded_neighbours_Å": {"Cu1": "F3 1.70, F2 1.70"}, "bader_charges_e": {"Cu1": 1.2, "F2": -0.6, "F3": -0.6}, "moments_muB": {"molecule": 1.0, "Cu1": 0.65, "F2": 0.18, "F3": 0.18}, "homo_lumo_gap_eV": {"r²SCAN+rVV10": 0.78, "HSE06-D3(BJ)": 3.47}, "positions_Å": "Cu1 8.00 8.00 8.00; F2 7.41 7.52 6.48; F3 8.61 8.49 9.51"}]}, "run_times": ["r²SCAN+rVV10 relaxation in our DFT code, with the learned potential PET-MAD choosing the steps, 7 runs (128 to 132 atoms): 198 to 9,122 s each on 32 vCPUs (AMD EPYC, Intel Xeon).", "r²SCAN+rVV10 single point in our DFT code, with a search for lower electronic states, 5 runs (128 to 132 atoms): 433 to 2,894 s each on 32 vCPUs (AMD EPYC, Intel Xeon).", "search for low forms with the learned potential PET-MAD and D3(BJ), 4 runs (129 to 132 atoms): 1,378 to 3,234 s each on 16 vCPUs (AMD EPYC, Intel Xeon).", "search for low forms with the learned potential PET-MAD and D3(BJ) (128 atoms): 2,122 s on 32 vCPUs (AMD EPYC).", "rev-vdW-DF2 single point in our DFT code, with a search for lower electronic states, 2 runs (128 to 132 atoms): 1,757 to 3,056 s each on 32 vCPUs (AMD EPYC, Intel Xeon).", "RPBE single point in our DFT code, with a search for lower electronic states, 2 runs (128 to 132 atoms): 2,203 to 2,779 s each on 32 vCPUs (AMD EPYC).", "HSE06-D3(BJ) single point in our DFT code, with a search for lower electronic states, 2 runs (128 to 132 atoms): 50 to 51 s each on one H100.", "search for a molecule's low forms with the learned potential OrbMol-v2, 2 runs (3 to 7 atoms): 19 to 25 s each on 8 vCPUs (AMD EPYC).", "r²SCAN+rVV10 relaxation of a molecule in our DFT code, with the learned potential OrbMol-v2 choosing the steps, 2 runs (3 to 7 atoms): 17 to 434 s each on 16 vCPUs (AMD EPYC).", "r²SCAN+rVV10 single point of a molecule in our DFT code, with a search for lower electronic states, 2 runs (3 to 7 atoms): 41 to 228 s each on 8 vCPUs (AMD EPYC).", "rev-vdW-DF2 single point of a molecule in our DFT code, with a search for lower electronic states, 2 runs (3 to 7 atoms): 24 to 203 s each on 8 vCPUs (AMD EPYC).", "RPBE single point of a molecule in our DFT code, with a search for lower electronic states, 2 runs (3 to 7 atoms): 15 to 117 s each on 8 vCPUs (AMD EPYC).", "HSE06-D3(BJ) single point of a molecule in our DFT code, with a search for lower electronic states, 2 runs (3 to 7 atoms): 8 to 17 s each on one H200.", "ωB97M-V single point of a molecule in our DFT code, with a search for lower electronic states, 2 runs (3 to 7 atoms): 12 to 20 s each on one H200.", "anneals by molecular dynamics, and relaxations with a learned potential, and not DFT (132 atoms): 127 s on one shared H100."]}